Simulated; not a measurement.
{"material": "Ta(110) on HfC(001) (rock salt structure)", "family": "metal films on conducting carbides and nitrides", "design": {"metal": "Ta(110)", "substrate": "HfC(001)"}, "interface": "Ta(110) on HfC(001) (rock salt structure)", "metal_structure": "bcc", "model": "A clean film on a clean face, at 0 K. It is strained to a common cell with at least six of its atoms to a layer, and never to a smaller one or a multiple of that, even where the two lattices match, so it usually meets the face at many different sites. The work of adhesion is the work to part them, or twice the metal's surface energy if that is less. The contact angle follows from it by the Young–Dupré equation.", "method": "r²SCAN+rVV10 with PAW at 450 eV, in the DFT code. The learned potential PET-MAD searched for the face's reconstruction and the film's placing, and DFT relaxed the lowest that it found, with the ceramic's lower half held and the film's outer layers rigid. There is no dipole correction. Each material's crystal and surface energy, and an insulator's band edges, were calculated once beforehand, and aren't among this design's timed runs.", "check_against_measurements": {"summary": "The work of adhesion was compared with published wetting, mostly read at second hand (Samsonov 1980, Xiao 1996, Nicholas 1998, Frage 2002, and others). Nearly all is of liquid drops, whose works were divided by 0.78, the median ratio of the liquids' measured tensions to the calculated surface energies. Only six pairs on these crystals were scored, too few for a verdict. Changes between Ag, Cu, Co and Ni on TiN were 0.89 J/m² off, against 1.68 for predicting none. The one change of substrate was 2.7 J/m² off, against a single doubtful angle for Co on ZrN, so the least change is supported only for a change of metal. On TiN and TiC, Ag, Cu, Co and Sn came out 0.5 to 1.2 J/m² too high. Pairs that reacted in the laboratory or were disputed were left out, though some are allowed here, such as Co on TiC. The angle was not scored, and the height is unchecked. Those six are all on the rock salt structure. Two that were found later, Cu on Mo₂C and Ag on Ti₂SnC, were missed by 0.1 and 0.2 J/m². The second was calculated to wet fully, so its value is just twice silver's surface energy. The other structures are unchecked, as are films of Sb, Bi and compounds.", "properties": {"work of adhesion": {"bar": "missed, with an error in a change of 1.30 J/m² where at most 0.45 was allowed, on 4 independent changes where 8 were needed", "least_change_taken_as_resolved": "1.5 J/m²"}}}, "caution": "Some of these results are doubtful; see the notes after them.", "work_of_adhesion_J_per_m2": 3.43, "work_to_part_J_per_m2": 3.43, "work_to_part_before_sides_relax_J_per_m2": 4.59, "work_to_part_by_PET_MAD_J_per_m2": 3.14, "given_back_as_sides_relax_J_per_m2": {"film": 0.79, "ceramic": 0.37}, "contact_angle_degrees": 78, "metal_surface_energy_J_per_m2": 2.86, "ceramic_surface_energy_mean_of_both_faces_J_per_m2": 2.18, "first_layer_above_highest_ceramic_atom_angstrom": 1.83, "first_layer_to_nearest_ceramic_atom": {"Ta–C": {"least_angstrom": 2.2, "mean_angstrom": 2.45, "film_atoms": 7, "film_atoms_near_the_least": 6, "near_means_within_angstrom": 0.35}, "Ta–Hf": {"least_angstrom": 2.82, "mean_angstrom": 2.96, "film_atoms": 7, "film_atoms_near_the_least": 7, "near_means_within_angstrom": 0.35}}, "in_the_top_angstrom_of_a_cell_of_the_bare_face": "1 C and 1 Hf", "area_angstrom2": 53.6, "film_principal_strains": [0.0036, -0.0065], "angle_as_laid_between_film_shortest_in_plane_bond_and_face_shortest_repeat_degrees": 9.5, "k_mesh": [6, 2, 1], "structure_relaxed_by_PET_MAD": {"cell_angstrom": [[3.274, 3.274, 0.0], [-9.822, 6.548, 0.0], [0.0, 0.0, 27.474]], "elements": ["C", "C", "C", "C", "C", "Hf", "Hf", "Hf", "Hf", "Hf", "C", "C", "C", "C", "C", "Hf", "Hf", "Hf", "Hf", "Hf", "C", "C", "C", "C", "C", "Hf", "Hf", "Hf", "Hf", "Hf", "C", "C", "C", "C", "C", "Hf", "Hf", "Hf", "Hf", "Hf", "Ta", "Ta", "Ta", "Ta", "Ta", "Ta", "Ta", "Ta", "Ta", "Ta", "Ta", "Ta", "Ta", "Ta", "Ta", "Ta", "Ta", "Ta", "Ta", "Ta", "Ta", "Ta", "Ta", "Ta", "Ta", "Ta", "Ta", "Ta"], "positions_angstrom": [[-4.911, 8.185, 5.5], [-1.637, 4.911, 5.5], [-4.911, 4.911, 5.5], [-8.185, 8.185, 5.5], [-1.637, 1.636, 5.5], [-6.548, 6.548, 5.581], [-3.274, 3.274, 5.581], [-3.274, 6.548, 5.581], [0.0, 0.0, 5.581], [0.0, 3.274, 5.581], [-6.548, 6.548, 7.819], [-3.274, 3.274, 7.819], [-3.274, 6.548, 7.819], [0.0, 0.0, 7.819], [-0.0, 3.274, 7.819], [-4.911, 8.185, 7.819], [-1.637, 4.911, 7.819], [-4.911, 4.911, 7.819], [1.637, 1.637, 7.819], [-1.637, 1.637, 7.819], [-4.924, 8.197, 10.139], [-1.637, 4.91, 10.083], [-4.911, 4.91, 10.083], [1.638, 1.636, 10.246], [-1.623, 1.623, 10.138], [-6.562, 6.567, 10.149], [-3.27, 3.274, 10.082], [-3.275, 6.553, 10.082], [0.002, 0.002, 10.123], [0.018, 3.26, 10.148], [-6.488, 6.49, 12.525], [-3.286, 3.289, 12.419], [-3.257, 6.534, 12.42], [3.274, 3.276, 12.947], [-0.056, 3.333, 12.522], [-4.845, 8.124, 12.337], [-1.665, 4.944, 12.268], [-4.876, 4.88, 12.268], [-8.181, 8.187, 12.574], [-1.696, 1.702, 12.337], [-1.01, 1.004, 14.983], [-0.452, 3.724, 14.662], [-3.398, 3.398, 14.587], [-3.144, 6.417, 14.588], [-6.092, 6.091, 14.666], [-5.537, 8.809, 14.983], [1.638, 1.634, 15.506], [0.001, -0.008, 17.39], [0.376, 2.888, 17.396], [-2.394, 2.383, 17.206], [-1.89, 5.153, 17.104], [-4.662, 4.652, 17.104], [-4.159, 7.424, 17.206], [-6.928, 6.92, 17.396], [-1.172, 1.161, 19.644], [-0.704, 3.967, 19.644], [-3.511, 3.499, 19.644], [-3.043, 6.306, 19.644], [-5.849, 5.838, 19.644], [-5.382, 8.644, 19.644], [1.634, 1.628, 19.644], [-0.003, -0.009, 21.974], [0.465, 2.798, 21.974], [-2.341, 2.33, 21.974], [-1.874, 5.136, 21.974], [-4.68, 4.669, 21.974], [-4.212, 7.475, 21.974], [-7.019, 7.007, 21.974]]}, "structure_relaxed_by_DFT": {"cell_angstrom": [[3.274, 3.274, 0.0], [-9.822, 6.548, 0.0], [0.0, 0.0, 27.474]], "elements": ["C", "C", "C", "C", "C", "Hf", "Hf", "Hf", "Hf", "Hf", "C", "C", "C", "C", "C", "Hf", "Hf", "Hf", "Hf", "Hf", "C", "C", "C", "C", "C", "Hf", "Hf", "Hf", "Hf", "Hf", "C", "C", "C", "C", "C", "Hf", "Hf", "Hf", "Hf", "Hf", "Ta", "Ta", "Ta", "Ta", "Ta", "Ta", "Ta", "Ta", "Ta", "Ta", "Ta", "Ta", "Ta", "Ta", "Ta", "Ta", "Ta", "Ta", "Ta", "Ta", "Ta", "Ta", "Ta", "Ta", "Ta", "Ta", "Ta", "Ta"], "positions_angstrom": [[-4.911, 8.185, 5.5], [-1.637, 4.911, 5.5], [-4.911, 4.911, 5.5], [-8.185, 8.185, 5.5], [-1.637, 1.636, 5.5], [-6.548, 6.548, 5.581], [-3.274, 3.274, 5.581], [-3.274, 6.548, 5.581], [0.0, 0.0, 5.581], [0.0, 3.274, 5.581], [-6.548, 6.548, 7.819], [-3.274, 3.274, 7.819], [-3.274, 6.548, 7.819], [0.0, 0.0, 7.819], [0.0, 3.274, 7.819], [-4.911, 8.185, 7.819], [-1.637, 4.911, 7.819], [-4.911, 4.911, 7.819], [1.637, 1.637, 7.819], [-1.637, 1.637, 7.819], [-4.925, 8.198, 10.141], [-1.638, 4.912, 10.082], [-4.91, 4.91, 10.083], [1.637, 1.637, 10.239], [-1.624, 1.624, 10.14], [-6.564, 6.563, 10.14], [-3.276, 3.275, 10.074], [-3.273, 6.547, 10.074], [-0.0, -0.0, 10.096], [0.016, 3.258, 10.14], [-6.494, 6.493, 12.516], [-3.293, 3.292, 12.43], [-3.256, 6.53, 12.43], [3.273, 3.274, 13.048], [-0.055, 3.328, 12.515], [-4.845, 8.117, 12.355], [-1.666, 4.94, 12.275], [-4.883, 4.882, 12.275], [-8.186, 8.185, 12.591], [-1.704, 1.704, 12.354], [-1.031, 1.028, 15.006], [-0.475, 3.746, 14.682], [-3.399, 3.4, 14.623], [-3.15, 6.42, 14.624], [-6.074, 6.073, 14.682], [-5.517, 8.789, 15.008], [1.636, 1.635, 15.516], [-0.001, -0.003, 17.372], [0.368, 2.902, 17.346], [-2.391, 2.389, 17.21], [-1.883, 5.153, 17.12], [-4.667, 4.664, 17.12], [-4.159, 7.428, 17.211], [-6.918, 6.915, 17.346], [-1.171, 1.166, 19.576], [-0.703, 3.973, 19.576], [-3.509, 3.505, 19.576], [-3.042, 6.311, 19.576], [-5.848, 5.844, 19.576], [-5.38, 8.65, 19.576], [1.636, 1.634, 19.576], [-0.001, -0.003, 21.906], [0.466, 2.803, 21.906], [-2.34, 2.336, 21.906], [-1.872, 5.142, 21.906], [-4.679, 4.674, 21.906], [-4.211, 7.481, 21.906], [-7.017, 7.013, 21.906]]}, "notes_on_the_results": {"warnings": ["The ceramic's top, from which the height is taken, is at its highest C, and 0.61 Å above the bare face's. Of the atoms in its outer 1 Å, 1 of 5 C has risen by 0.61 Å and 1 of 5 Hf has risen by 0.24 Å. The rest have kept their heights within 0.1 Å."]}, "run_times": ["search of a film's placings with PET-MAD (68 atoms): 42 s on 16 vCPUs (AMD EPYC).", "r²SCAN+rVV10 relaxation of a slab, 5 runs (28 to 68 atoms): 44 to 166 s each on 16 vCPUs (AMD EPYC, Intel Xeon)."]}